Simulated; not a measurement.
{"formula": "AgTaO3", "space_group": "Pnma", "property": "phonon spectrum", "method": {"name": "harmonic phonons by finite displacements in r²SCAN", "program": "Our DFT code for the forces and phonopy 4.13 for the interpolation, with our own scripts for the force constants and sums", "known_error": "In our tests of r²SCAN, 11 of 136 crystals with a measured structure had an imaginary mode, and in 7 crystals whose lowest mode was at 20i to 73i cm⁻¹, VASP's lay within 9 cm⁻¹ of it."}, "notes": ["The force constants are from frozen waves at 8 distinct wavevectors, on a superlattice that is at least 11 Å across.", "The LO–TO splitting is from Born charges and ε∞ found by perturbation theory in our DFT code with r²SCAN.", "The zone's boundary is listed only where a wave doubles the cell.", "The dispersion's lines are in the reciprocal axes of the conventional cell, and run from Γ up to the wave that doubles the primitive cell. A point with * is interpolated, which is least sure for the lowest branches, and can make a real mode imaginary. At ζ = 0 the longitudinal modes have their shift for that direction.", "A negative frequency is an imaginary one.", "Wavevectors q are in the reciprocal axes of the conventional cell.", "The values leave out spin–orbit coupling.", "The remaining notes are on the crystal's structure and ground state.", "r²SCAN puts Cu's and Ag's filled d levels too high, so such a compound's gap is typically 0.8 to 1.5 eV too narrow, and can close."], "caution": "Some of these results are doubtful; see the notes after them.", "values": {"has_imaginary_modes": null, "highest_frequency_cm-1": 928, "optical_frequencies_at_gamma_cm-1": [-11, 24, 25, 36, 36, 42, 63, 70, 70, 73, 74, 77, 77, 87, 97, 99, 102, 106, 106, 124, 130, 148, 153, 191, 201, 208, 214, 215, 220, 230, 256, 257, 257, 287, 294, 297, 308, 318, 329, 346, 404, 412, 420, 422, 436, 476, 495, 509, 514, 520, 527, 583, 586, 604, 828, 890, 928], "frequencies_at_zone_boundary_cm-1": {"q = (0, 1/2, 0)": [19, 19, 26, 26, 70, 70, 71, 71, 77, 77, 79, 79, 82, 82, 85, 85, 102, 102, 135, 135, 139, 139, 155, 155, 156, 156, 176, 176, 220, 220, 235, 235, 241, 241, 262, 262, 262, 262, 292, 292, 378, 378, 397, 397, 408, 408, 425, 425, 506, 506, 517, 517, 554, 554, 593, 593, 801, 801, 909, 909], "q = (1/2, 0, 1/2)": [23, 23, 29, 29, 32, 32, 64, 64, 71, 71, 73, 73, 79, 79, 84, 84, 100, 100, 138, 138, 149, 149, 159, 159, 198, 198, 215, 215, 216, 216, 260, 260, 280, 280, 289, 289, 328, 328, 329, 329, 330, 330, 332, 332, 419, 419, 436, 436, 477, 477, 502, 502, 502, 502, 604, 604, 830, 830, 888, 888], "q = (0, 0, 1/2)": [27, 27, 59, 59, 68, 68, 70, 70, 81, 81, 84, 84, 91, 91, 142, 142, 143, 143, 154, 154, 163, 163, 174, 174, 180, 180, 187, 187, 214, 214, 241, 241, 254, 254, 265, 265, 274, 274, 313, 313, 354, 354, 369, 369, 423, 423, 427, 427, 504, 504, 546, 546, 562, 562, 578, 578, 833, 833, 884, 884], "q = (1/2, 0, 0)": [28, 28, 65, 65, 67, 67, 74, 74, 78, 78, 78, 78, 94, 94, 141, 141, 152, 152, 152, 152, 169, 169, 174, 174, 175, 175, 188, 188, 232, 232, 237, 237, 247, 247, 276, 276, 281, 281, 302, 302, 355, 355, 389, 389, 406, 406, 420, 420, 503, 503, 553, 553, 570, 570, 576, 576, 835, 835, 884, 884], "q = (1/2, 1/2, 1/2)": [28, 28, 28, 28, 66, 66, 66, 66, 75, 75, 75, 75, 85, 85, 85, 85, 162, 162, 162, 162, 176, 176, 176, 176, 209, 209, 209, 209, 245, 245, 245, 245, 277, 277, 277, 277, 312, 312, 312, 312, 334, 334, 334, 334, 426, 426, 426, 426, 492, 492, 492, 492, 576, 576, 576, 576, 860, 860, 860, 860], "q = (0, 1/2, 1/2)": [62, 62, 65, 65, 70, 70, 74, 74, 78, 78, 86, 86, 128, 128, 146, 146, 149, 149, 162, 162, 172, 172, 173, 173, 181, 181, 181, 181, 197, 197, 200, 200, 243, 243, 244, 244, 334, 334, 335, 335, 353, 353, 353, 353, 420, 420, 421, 421, 553, 553, 555, 555, 557, 557, 562, 562, 860, 860, 860, 860], "q = (1/2, 1/2, 0)": [64, 64, 64, 64, 72, 72, 72, 72, 83, 83, 83, 83, 137, 137, 137, 137, 160, 160, 160, 160, 174, 174, 174, 174, 187, 187, 187, 187, 198, 198, 198, 198, 240, 240, 240, 240, 342, 342, 342, 342, 358, 358, 358, 358, 410, 410, 410, 410, 557, 557, 557, 557, 562, 562, 562, 562, 861, 861, 861, 861]}, "dispersion_cm-1": {"(ζ, 0, 0)": {"ζ = 0": [0, 0, 0, 24, 25, 35, 36, 42, 63, 70, 70, 73, 74, 77, 77, 87, 89, 97, 99, 102, 106, 124, 130, 148, 153, 191, 201, 208, 213, 215, 220, 228, 256, 257, 257, 287, 294, 297, 308, 318, 329, 345, 381, 404, 412, 421, 422, 436, 476, 495, 509, 520, 527, 583, 586, 604, 768, 828, 890, 928], "ζ = 1/4*": [22, 28, 49, 58, 64, 67, 68, 70, 71, 74, 80, 81, 85, 88, 96, 102, 110, 115, 118, 124, 124, 157, 165, 170, 190, 193, 202, 215, 218, 222, 223, 236, 251, 259, 267, 277, 277, 278, 299, 308, 333, 355, 390, 400, 406, 413, 421, 430, 487, 515, 521, 528, 539, 577, 589, 596, 789, 842, 875, 919], "ζ = 1/2": [28, 28, 65, 65, 67, 67, 74, 74, 78, 78, 78, 78, 94, 94, 141, 141, 152, 152, 152, 152, 169, 169, 174, 174, 175, 175, 188, 188, 232, 232, 237, 237, 247, 247, 276, 276, 281, 281, 302, 302, 355, 355, 389, 389, 406, 406, 420, 420, 503, 503, 553, 553, 570, 570, 576, 576, 835, 835, 884, 884]}, "(0, ζ, 0)": {"ζ = 0": [-11, 0, 0, 0, 24, 29, 35, 36, 63, 70, 70, 73, 74, 77, 77, 87, 90, 97, 99, 102, 106, 124, 130, 144, 153, 191, 201, 208, 213, 215, 220, 230, 243, 256, 257, 287, 294, 297, 308, 318, 329, 346, 394, 404, 412, 419, 422, 436, 476, 495, 509, 514, 527, 583, 586, 604, 765, 828, 890, 928], "ζ = 1/4*": [9, 19, 26, 31, 53, 54, 57, 67, 70, 70, 74, 76, 78, 86, 87, 93, 96, 100, 106, 107, 107, 132, 137, 144, 156, 185, 189, 210, 215, 216, 221, 227, 246, 246, 259, 267, 279, 286, 289, 316, 347, 369, 397, 399, 415, 416, 416, 433, 498, 501, 512, 516, 524, 580, 586, 600, 776, 821, 895, 923], "ζ = 1/2": [19, 19, 26, 26, 70, 70, 71, 71, 77, 77, 79, 79, 82, 82, 85, 85, 102, 102, 135, 135, 139, 139, 155, 155, 156, 156, 176, 176, 220, 220, 235, 235, 241, 241, 262, 262, 262, 262, 292, 292, 378, 378, 397, 397, 408, 408, 425, 425, 506, 506, 517, 517, 554, 554, 593, 593, 801, 801, 909, 909]}, "(0, 0, ζ)": {"ζ = 0": [-11, 0, 0, 0, 24, 25, 35, 42, 63, 67, 70, 73, 74, 77, 77, 87, 97, 99, 100, 102, 106, 106, 124, 148, 153, 191, 201, 208, 213, 215, 220, 230, 240, 257, 257, 287, 294, 297, 308, 316, 329, 346, 404, 406, 412, 419, 422, 436, 476, 495, 509, 514, 520, 583, 586, 604, 765, 828, 890, 928], "ζ = 1/4*": [22, 28, 43, 57, 62, 66, 68, 69, 77, 78, 80, 82, 87, 93, 93, 102, 105, 112, 117, 126, 134, 140, 157, 167, 186, 191, 204, 208, 213, 218, 221, 226, 245, 250, 272, 280, 286, 289, 301, 306, 332, 339, 394, 399, 412, 424, 425, 433, 488, 509, 516, 527, 535, 575, 589, 593, 786, 842, 874, 919], "ζ = 1/2": [27, 27, 59, 59, 68, 68, 70, 70, 81, 81, 84, 84, 91, 91, 142, 142, 143, 143, 154, 154, 163, 163, 174, 174, 180, 180, 187, 187, 214, 214, 241, 241, 254, 254, 265, 265, 274, 274, 313, 313, 354, 354, 369, 369, 423, 423, 427, 427, 504, 504, 546, 546, 562, 562, 578, 578, 833, 833, 884, 884]}}, "density_of_states": {"bin_width_cm-1": 50, "percent_of_modes": [3, 21, 8, 13, 9, 8, 6, 4, 7, 1, 7, 5, 0, 0, 0, 0, 2, 3, 1], "percent_imaginary": "<0.1"}, "mean_frequency_cm-1": null, "zero_point_energy_meV_per_atom": null, "vibrational_entropy_J_per_K_mol_atoms": null, "isochoric_heat_capacity_J_per_K_mol_atoms": null}, "structure": {"cell": {"a": 5.585, "b": 7.851, "c": 5.525}, "sites": [["Ag", "4c", 0.0078, 0.25, 0.4983], ["Ta", "4a", 0, 0, 0], ["O", "4c", 0.4925, 0.25, 0.5585], ["O", "8d", 0.2233, 0.5295, 0.7226]], "relaxed_in": "r²SCAN", "starting_structure": "a calculated one from the Open Quantum Materials Database"}, "ground_state": {"method": "r²SCAN", "program": "our DFT code", "energy_above_hull_meV_per_atom": 0, "magnetic_order": "none"}, "notes_on_the_results": {"notes": ["It isn't settled whether any mode is imaginary. The lowest calculated mode is 11i cm⁻¹ at Γ. That mode's stiffness is within the calculation's noise of zero. It has 52% of its kinetic energy on O, 32% on Ta and 16% on Ag, and moves the atoms mostly along a. O moves furthest.", "The optical frequencies at Γ are without the shift of the longitudinal modes, which takes none above the highest.", "The sums over the modes don't count as values, since they need every mode to be real, which is in doubt. With every imaginary mode taken as a real one of the same size, the sums over the zone give a mean frequency of 287 cm⁻¹, a zero-point energy of 53.4 meV per atom, and at 298 K an entropy of 27.1 and a heat capacity of 20.6 J/(K·mol of atoms). The lowest gap in the spectrum runs from 436 to 476 cm⁻¹."]}, "run_times": {"this_property": ["Our DFT code, r²SCAN single point (20 atoms, 128 k-points): 26 s on 4 vCPUs (AMD EPYC).", "Our DFT code, r²SCAN single point, 80 runs: from 13 s (20 atoms, 128 k-points) to 61 s (40 atoms, 64 k-points) on 16 vCPUs, summing to 43 min.", "Our DFT code, r²SCAN DFPT permittivity and Born charges with their ground state (20 atoms, 72 k-points, further k-points of its own for the field's response): 28 s on 16 vCPUs (AMD EPYC).", "phonopy, phonon spectrum and thermal properties from given force constants (20 atoms): 4 s on 4 vCPUs (AMD EPYC).", "phonopy, phonon density of states from given force constants (20 atoms): 2 s on 4 vCPUs (AMD EPYC).", "phonopy, phonon dispersion from given force constants (20 atoms): 2 s on 4 vCPUs (AMD EPYC).", "Together these used 12 vCPU-hours."]}}